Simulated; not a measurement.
{"formula": "Bi(TeO3)F", "space_group": "P2_1/m", "property": "lattice thermal conductivity", "of": {"temperature_K": 300}, "method": {"name": "harmonic phonons by finite displacements in r²SCAN", "program": "Our DFT code for the forces and phonopy 4.13 for the interpolation, with our own scripts for the force constants and sums", "known_error": "In our tests of r²SCAN, 11 of 136 crystals with a measured structure had an imaginary mode, and in 7 crystals whose lowest mode was at 20i to 73i cm⁻¹, VASP's lay within 9 cm⁻¹ of it."}, "notes": ["Wavevectors q are in the reciprocal axes of the conventional cell.", "The vibrations are calculated without spin–orbit coupling, which can shift them with such heavy atoms.", "The remaining notes are on the crystal's structure and ground state.", "With spin–orbit coupling a gap in r²SCAN is usually too narrow, so it needn't be nearer the real one than the gap without."], "caution": "Some of these results are doubtful; see the notes after them.", "structure": {"cell": {"a": 4.567, "b": 7.241, "c": 6.779, "beta": 87.87}, "sites": [["Bi", "2e", 0.1035, 0.25, 0.1387], ["Te", "2e", 0.7941, 0.25, 0.6446], ["O", "2e", 0.114, 0.25, 0.4638], ["O", "4f", 0.0766, 0.5668, 0.1848], ["F", "2e", 0.6337, 0.25, 0.1998]], "relaxed_in": "r²SCAN", "starting_structure": "a calculated one, made by putting other elements into a structure from the Materials Project or the Crystallography Open Database and relaxing it with the learned potential PET-OMat"}, "values": {"conductivity_W_per_m_K": null}, "ground_state": {"method": "r²SCAN", "program": "our DFT code", "energy_above_hull_meV_per_atom": 35, "magnetic_order": "none"}, "notes_on_the_results": {"notes": ["No conductivity was calculated, since the Boltzmann equation needs every phonon to be real.", "There are imaginary modes at 5 of the 10 wavevectors that were calculated. The lowest calculated mode is 42i cm⁻¹ at q = (1/2, 0, 1/2). It has 48% of its kinetic energy on O, 29% on F and 14% on Te. F moves furthest. So the crystal would distort at 0 K, unless zero-point motion prevents it. Heat can make such a structure stable, which harmonic phonons can't show.", "The remaining notes are on the crystal's structure and ground state.", "The crystal lies 35 meV per atom above another structure of this formula, one built by analogy with a form of BiSeO₃F, in space group Pca2_1.", "Without spin–orbit coupling, a wide gap in r²SCAN of an oxide of Bi is typically within about 10% of the measured edge of absorption."]}, "run_times": {"this_property": ["Our DFT code, r²SCAN single point, 92 runs: from 9 s (12 atoms, 48 k-points) to 84 s (24 atoms, 24 k-points) on 4 vCPUs, summing to 54 min.", "Our DFT code, r²SCAN single point, 36 runs (48 atoms, 12 k-points): 21 to 50 s each on 16 vCPUs, summing to 17 min.", "Our DFT code, r²SCAN DFPT permittivity and Born charges with their ground state (12 atoms, 40 k-points, further k-points of its own for the field's response): 22 s on 16 vCPUs (Intel Xeon).", "phonopy, phonon spectrum and thermal properties from given force constants (12 atoms): 8 s on 4 vCPUs (Intel Xeon).", "phonopy, phonon density of states from given force constants (12 atoms): 3 s on 4 vCPUs (Intel Xeon).", "Together these used 8.2 vCPU-hours."]}}